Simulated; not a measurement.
{"material": "an amorphous solid of 67.5% SiO₂, 32.5% Na₂O by moles", "nominal_atomic_percent": {"Na": 21.67, "O": 55.83, "Si": 22.5}, "how_its_cells_were_made": "The learned potential PET-MAD-S 1.6 cooled 6 melts of about 102 atoms (starting temperature 3400 to 4200 K) at 75 to 93 K/ps, with its pressure corrected to DFT's, to 45% of their starting temperature, and then to 300 K in a few ps. VASP, in r²SCAN+rVV10 without spin, then relaxed each glass's atoms and volume at 0 K. Springs kept the hot anions from pairing. So fast a quench leaves more disorder than a real glass has, and the composition may really crystallise or unmix.", "cells": 6, "density": {"method": "The volume that VASP's r²SCAN+rVV10 gave after the learned potential's quench.", "known_error": "It was 4% from the measured density (root mean square) in 45 oxide glasses and dense films.", "g_per_cm3": 2.33}, "thermal_conductivity": {"method": "Calculated by the harmonic theory of Allen and Feldman, in r²SCAN+rVV10 without spin, by our plane-wave PAW DFT code. That relaxed each cell's atoms again at its volume, to 0.003 eV/Å, and found its force constants by perturbation theory, at 500 eV and Γ. They were interpolated to 4×4×4 wavevectors, with the long-ranged forces of the Born charges. A mode's diffusivity sums its couplings to the others by the heat flux, and we gave that sum's delta function a Gaussian's standard deviation of 1.1 to 1.2 meV, which is four spacings of the lower half of the modes. The modes have Bose–Einstein statistics, and the structure is frozen at every temperature. Anharmonicity, the long free paths of sound waves, any electrons' heat and a film's interfaces are left out.", "known_error": "It usually reads low, and it failed its check on films. For about 55 bulk oxide glasses at room temperature, it gave a median 0.8 of the measured value, and 0.65 to 1.1 for eight in ten. About a quarter of those were measured as diffusivities, which we multiplied by our own heat capacities. For 19 oxide and nitride films the median was 0.8 too, but that range was 0.5 to 1.6, and it predicted the changes between one laboratory's films no better than assuming none. In–Zn and In–Ga–Zn oxides read 0.45 to 0.75, and no oxide of Hf or Zr could be checked. Other temperatures are nearly unchecked, and the cold values can be much lower still, as Si₃N₄'s was at 100 K.", "numerical_tests": "In tests on three to fourteen oxide cells each, other k-points, a higher cutoff or HSE06 moved the value at 300 K by under 2%. Twice the atoms moved Al₂O₃'s by 2%, and SiO₂'s by −1 ± 8%. VASP's force constants, with our own sum, agreed within 3% in two cells.", "cautions": ["Some of these results are doubtful; see the notes after them."], "at_300_k_w_per_m_k": 0.715, "its_standard_error_over_the_cells": 0.03, "by_cell_at_300_k_w_per_m_k": {"1": 0.705, "2": 0.834, "3": 0.706, "4": 0.712, "5": 0.651, "6": 0.68}, "thermal_diffusivity_at_300_k_mm2_per_s": 0.364, "by_temperature_w_per_m_k": {"100 K": 0.413, "150 K": 0.54, "200 K": 0.62, "250 K": 0.675, "300 K": 0.715, "400 K": 0.769, "500 K": 0.803, "600 K": 0.825}, "notes_on_the_results": {"cautions": ["In cells 3 and 5, some interpolated modes away from Γ are imaginary, and are left out."]}}, "minimum_thermal_conductivity": {"method": "Cahill and Pohl's formula, for comparison, with the speeds of sound from Voigt's averages of VASP's r²SCAN+rVV10 elastic constants. For those a learned potential proposed how the ions follow a strain.", "known_error": "For about 75 oxides and nitrides, the value at 300 K was a median 1.0 times the measured one, and 0.7 to 1.6 for eight in ten. Such cells' Young's moduli average about a fifth under the measured ones, so the speeds are probably a tenth low.", "longitudinal_and_transverse_speeds_km_per_s": [4.95, 2.84], "at_300_k_w_per_m_k": 0.9, "at_high_temperature_w_per_m_k": 1.0}, "thermodynamics": {"method": "Our harmonic sums over the same r²SCAN+rVV10 modes of our DFT code, at constant volume.", "known_error": "They weren't checked against measurements. They leave out anharmonicity, expansion, the glass transition and the configurational entropy.", "heat_capacity_j_per_g_k": {"100 K": 0.374, "150 K": 0.542, "200 K": 0.667, "250 K": 0.764, "300 K": 0.842, "400 K": 0.956, "500 K": 1.03, "600 K": 1.08}, "vibrational_entropy_at_300_k_j_per_k_and_mole_of_atoms": 18.7, "zero_point_energy_mev_per_atom": 84.6}, "vibrations": {"method": "Our sums over the same harmonic r²SCAN+rVV10 modes and Allen–Feldman diffusivities of our DFT code, with the cells pooled. A participation ratio is 1 where all atoms share a mode's energy equally.", "known_error": "They weren't checked against measurements. In four cells of various glasses, VASP's wavenumbers agreed within about 5 cm⁻¹ (root mean square). So small a cell describes the lowest band poorly, and overstates a localised mode's participation ratio.", "columns": ["per cent of the modes", "their mean diffusivity in mm²/s", "per cent of the conductivity at 300 K", "their mean participation ratio at Γ", "per cent of the infrared intensity at Γ, by the Born charges of every cell"], "by_wavenumber_per_cm": {"0 to 100": [9.1, 0.645, 23.3, 0.33, 0.8], "100 to 200": [18.8, 0.458, 33.3, 0.33, 3.0], "200 to 300": [15.8, 0.365, 20.7, 0.36, 4.4], "300 to 400": [12.0, 0.237, 9.1, 0.39, 4.5], "400 to 500": [10.9, 0.248, 7.5, 0.4, 10.9], "500 to 600": [4.4, 0.145, 1.6, 0.3, 2.4], "600 to 700": [4.1, 0.153, 1.2, 0.25, 2.6], "700 to 800": [5.3, 0.144, 1.2, 0.2, 6.5], "800 to 900": [1.9, 0.042, 0.1, 0.08, 4.8], "900 to 1000": [5.4, 0.129, 0.6, 0.13, 26.7], "1000 to 1100": [7.8, 0.18, 0.9, 0.18, 21.6], "1100 to 1200": [4.3, 0.228, 0.5, 0.13, 11.5], "1200 to 1300": [0.1, 0.107, 0.0, 0.03, 0.1]}}, "dielectric_response": {"method": "Perturbation theory in r²SCAN+rVV10 by our DFT code, on a shifted 2×2×2 mesh, with the ions' part from the harmonic modes at Γ. One soft mode can dominate that part in a cell, so these are medians over every cell.", "known_error": "These weren't themselves checked against measurements. In 356 oxide cells both constants were a median 2% above those of a method in VASP, whose static constant erred by about 25% against measured oxides. That one was 1.6 to 1.8 times too high for five of nine films with much La or Zr, and only 0.4 to 0.6 of the four highest measured constants, those of Nb₂O₅, SrTa₂O₆, LaLuO₃ and a bismuth borate.", "electronic_dielectric_constant": 2.17, "static_dielectric_constant": 6.63, "mean_born_charges_e": {"Na": 1.05, "O": -1.58, "Si": 2.9}}, "run_times": ["r²SCAN+rVV10 relaxation, perturbation theory with a field and Allen–Feldman sums in our DFT code, 6 runs (99 to 102 atoms): 464 to 627 s each on 16 vCPUs (AMD EPYC)."]}